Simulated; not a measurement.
{"formula": "GdCu2Sn2", "space_group": "P4/nmm", "property": "magnetic moments under pressure", "method": {"name": "r²SCAN, from cells of slightly less and more volume with the shape and atoms relaxed, at 0 K", "program": "dft", "known_error": "In our tests of r²SCAN on three strongly magnetic metals, the net moment's fall with pressure was within 12% of the measured one in two of them, but three times too small in YFe₂, and in 29 crystals whose d ln m/d ln V was 1 or more, another meta-GGA found no magnetic order in half, and typically differed by a factor of two in the rest."}, "notes": ["The values leave out spin–orbit coupling.", "The remaining notes are on the crystal's structure and ground state.", "A real form can lie above another if it is made at high pressure or temperature. DFT can also misrank two forms, as r²SCAN puts rutile above anatase, and hcp Co above bcc.", "r²SCAN puts grey tin, the reference for Sn, about 0.1 eV per atom too far below white tin, the metal (against the real difference in Mehl et al., arXiv:2010.07168). So a metal's formation energy can be about 0.1 eV too high for each Sn atom, as our fit to measured intermetallics also finds, with a wide scatter. That changes its energy above the hull only where elemental Sn is a competing phase.", "r²SCAN can choose the wrong magnetic order in a metal."], "caution": "Some of these results are doubtful; see the notes after them.", "values": {"log_moment_slope_with_log_volume": 0.03, "hydrostatic_bulk_modulus_GPa": 87.2}, "structure": {"origin_choice": 2, "cell": {"a": 4.382, "c": 10.632}, "sites": [["Gd", "2c", 0.25, 0.25, 0.2373], ["Cu", "2a", 0.75, 0.25, 0], ["Cu", "2c", 0.25, 0.25, 0.6376], ["Sn", "2b", 0.75, 0.25, 0.5], ["Sn", "2c", 0.25, 0.25, 0.8717]], "relaxed_in": "r²SCAN", "starting_structure": "a calculated one from the Materials Project"}, "ground_state": {"method": "r²SCAN", "program": "dft", "energy_above_hull_meV_per_atom": 20, "magnetic_order": "antiferromagnetic"}, "notes_on_the_results": {"notes": ["With 2% less and more volume (steps of 0.02 in ln V), and the shape and atoms relaxed, in the same magnetic order, the pressure changes by +1.83 and −1.66 GPa, which is a bulk modulus of 87.2 GPa. Each 1% of volume changes a by 0.35% and c by 0.29%.", "The integral of the spin density's size, which is 1.49 μB per atom, changes by −0.06% when squeezed and by +0.06% when stretched, so d ln m/d ln V is 0.03.", "Its elastic constants didn't settle whether the structure is mechanically stable, and these results are for it with its symmetry kept.", "The remaining notes are on the crystal's structure and ground state.", "Another structure of this formula, one built by analogy with a form of GdCu₂Ge₂, in space group C2/m, lies 18 meV per atom below the crystal."]}, "run_times": {"this_property": ["r²SCAN relaxation in a fixed cell, 7 runs (10 atoms, 432 k-points, spin-polarised): from 20 s (2 steps) to 1.8 min (4 steps) on 16 vCPUs, summing to 6.4 min."]}}